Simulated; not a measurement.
{"formula": "BaTaAsO6", "space_group": "P312", "property": "relaxed structure and formation energy", "method": {"name": "r²SCAN", "program": "dft", "known_error": "On oxides and halides in our tests, it missed measured formation enthalpies by 0.07 eV per atom and volumes by 1% on average. Its competing phases and elements may have used any of our builds. Put on one zero, their energies agreed within 0.13 meV per atom in nine of ten, but about one magnetic run in fifty ended in another state."}, "notes": ["A learned potential took the relaxation's first steps, and DFT finished it. No distortion of lower symmetry was looked for, except any that an order of spins or orbitals brings, so the crystal may be unstable against one.", "The values with spin–orbit coupling rest on a further run, with no atom moved. All the others leave it out.", "The hull is built from a list of measured and predicted phases of these elements, in the same method. Most of those were relaxed by a learned potential and then loosely by DFT, which in a few left the potential's cell as it was.", "In our tests the cohesive energies of 22 transition metals missed by 0.4 eV per atom on average, and a compound carries its elements' errors in proportion.", "The formation energy is relative to bcc Ba, bcc Ta, black As (not its usual form) and O₂ molecules.", "Our list of phases has no other structure of this formula, so none was compared.", "In a wide-gap oxide of Ti, V, Nb, Ta, Mo or W, the gap in r²SCAN is typically 0 to 15% below the measured edge of absorption, by our tests."], "structure": {"cell": {"a": 5.161, "c": 5.735}, "sites": [["Ba", "1a", 0, 0, 0], ["Ta", "1d", "1/3", "2/3", 0.5], ["As", "1f", "2/3", "1/3", 0.5], ["O", "6l", 0.4017, 0.0203, 0.3137]], "relaxed_in": "r²SCAN", "before_relaxation": {"source": "a calculated one from the Alexandria database", "space_group": "P312", "cell": {"a": 5.232, "c": 5.79}, "sites": [["Ba", "1a", 0, 0, 0], ["Ta", "1d", "1/3", "2/3", 0.5], ["As", "1f", "2/3", "1/3", 0.5], ["O", "6l", 0.4015, 0.018, 0.3125]]}}, "values": {"formation_energy_eV_per_atom": -2.539, "energy_above_hull_meV_per_atom": 70, "cohesive_energy_eV_per_atom": 5.86, "band_gap_eV": 3.0, "gap_is_direct": true, "least_direct_gap_eV": 3.0, "density_g_per_cm3": 6.14, "volume_Å3_per_atom": 14.7, "magnetic_order": "none", "formation_energy_with_spin_orbit_eV_per_atom": -2.537, "band_gap_with_spin_orbit_eV": 2.98, "least_direct_gap_with_spin_orbit_eV": 2.98, "dimensions_of_bonding": 3, "is_polar": false, "nearest_neighbours_Å": {"As–O": 1.85, "Ta–O": 1.99, "Ba–O": 2.71}, "neighbours": {"Ba": "6 O at 2.71 Å [BaO₆ octahedron, angles 81 to 102°; 6 more O at 3.62 Å]", "Ta": "6 O at 1.99 Å [TaO₆ octahedron, angles 75 to 100°]", "As": "6 O at 1.85 Å [AsO₆ octahedron, angles 82 to 100°]", "O": "1 As at 1.85 Å, 1 Ta at 1.99 Å (As–O–Ta 102°) and 1 Ba at 2.71 Å"}, "lowest_mixture_of_other_formulas": [{"formula": "BaTa2O3(AsO4)2", "space_group": "R-3c", "share_of_atoms": 0.593, "formation_energy_eV_per_atom": -2.453, "structure_is_from": "our own calculations"}, {"formula": "Ba3(AsO4)2", "space_group": "R-3m", "share_of_atoms": 0.241, "formation_energy_eV_per_atom": -2.524, "structure_is_from": "the Materials Project"}, {"formula": "BaTa2O6", "space_group": "Pbam", "share_of_atoms": 0.167, "formation_energy_eV_per_atom": -3.283, "structure_is_by_analogy": true}], "energy_above_that_mixture_meV_per_atom": 70}, "notes_on_the_results": {"notes": ["Through its 6 O, Ba shares corners with 6 Ta and 6 As. Through its 6 O, Ta shares edges with 3 As, and corners with 6 Ba. Through its 6 O, As shares edges with 3 Ta, and corners with 6 Ba.", "No moments survive from a start with parallel spins.", "The band gap is direct, at Γ."]}, "run_times": {"relaxation_and_ground_state": ["The learned potential PET-MAD, first guess at the structure, which DFT may not use (9 atoms): 9 s on 4 vCPUs (Intel Xeon).", "r²SCAN single point, 3 runs (9 atoms): from 7 s (4×4×4 k-mesh) to 13 s (81 k-points, spin-polarised) on 4 vCPUs (AMD EPYC), summing to 32 s.", "r²SCAN relaxation (9 atoms, 81 k-points, 4 steps): 10 s on 4 vCPUs (AMD EPYC).", "r²SCAN single point with band energies, 2 runs (9 atoms, 81 k-points): 8 s (bands at 3 k-points) and 14 s (bands at 66 k-points) on 4 vCPUs (AMD EPYC).", "r²SCAN+SOC single point with band energies (9 atoms, 4×4×4 k-mesh, bands at 8 k-points): 16 s on 4 vCPUs (AMD EPYC).", "Together these used 5.9 vCPU-minutes."]}}